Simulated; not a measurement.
{"formula": "YbGeTe3", "space_group": "P-31m", "property": "plasma frequency and Fermi velocity", "method": {"name": "r²SCAN+rVV10", "program": "The DFT code and BoltzTraP2 26.3.1", "known_error": "In our tests on 28 metals, its plasma frequencies missed the measured ones by 13% in the median and were mostly too high, most of all in the magnets Fe and FeSn, at 1.7 and 2.6 times the measured."}, "notes": ["BoltzTraP2 interpolated the bands from 530 irreducible k-points. The sums over the Fermi surface are at 300 K, without spin–orbit coupling, averaged over magnetic domains. The plasma frequency is Drude's, unscreened. All electrons are taken to have one mean free path λ, which isn't calculated. Correlations that make electrons heavier are left out.", "These are the figures of the magnetic order that is given, and can change much with that order.", "The remaining notes are on the crystal's structure and ground state.", "r²SCAN binds trivalent Yb too weakly, by about 0.6 eV for each Yb atom beyond its usual error, and divalent YbCl₂ by 0.4, in our tests against measurement. It also puts Yb's filled 4f levels too high, which narrows the gap of a compound of divalent Yb or closes it.", "r²SCAN+rVV10 can give a metal moments that are too large, or that the real one lacks, and can choose the wrong order."], "caution": "The crystal's structure or ground state is in some doubt; see the notes after the results.", "structure": {"cell": {"a": 7.199, "c": 7.239}, "sites": [["Yb", "2c", "1/3", "2/3", 0], ["Ge", "2e", 0, 0, 0.167], ["Te", "6k", 0.3441, 0, 0.2745]], "relaxed_in": "r²SCAN+rVV10", "starting_structure": "a guess, made by putting other elements into another crystal's structure, and relaxing or resizing it with learned potentials"}, "values": {"plasma_frequency_eV": 1.37, "rms_fermi_velocity_1e5_m_per_s": 1.59, "resistivity_times_mean_free_path_1e-16_ohm_m2": 54.6, "lowest_plasma_frequency_eV": 1.18, "highest_plasma_frequency_eV": 1.45, "resistivity_times_mean_free_path_along_best_axis_1e-16_ohm_m2": 50.4, "resistivity_times_mean_free_path_along_worst_axis_1e-16_ohm_m2": 65.2}, "ground_state": {"method": "r²SCAN+rVV10", "program": "dft", "energy_above_hull_meV_per_atom": 62, "magnetic_order": "antiferromagnetic"}, "notes_on_the_results": {"notes": ["The plasma frequency is 1.45 eV in the ab plane and 1.18 along c, with a root mean square of 1.37. On their own k-mesh, these sums have 0.92 states per eV and atom at the Fermi level.", "The resistivity times λ is 50.4 × 10⁻¹⁶ Ω m² in the ab plane and 65.2 along c, with a harmonic mean of 54.6.", "The remaining notes are on the crystal's structure and ground state.", "A distortion to a lower symmetry strains the crystal by up to 1.2% and shifts atoms by up to 0.01 Å, which is averaged out in the structure that is given.", "With an open 4f shell on Yb, the crystal may really have a gap: in our tests r²SCAN left none in NaYbS₂, to which HSE06 gave 2.2 eV."]}, "run_times": {"this_property": ["r²SCAN+rVV10 single point with band energies, 5 runs (10 atoms, 300 k-points, spin-polarised): from 89 s to 3.6 min (both of those: bands at 320 k-points) on 16 vCPUs, summing to 13 min.", "BoltzTraP2, band interpolation and Boltzmann transport, 3 runs (10 atoms, 10 bands): from 3 s (74 irreducible k-points) to 4 s (530 irreducible k-points) on 4 vCPUs (Intel Xeon), summing to 10 s.", "Together these used 3.5 vCPU-hours."]}}